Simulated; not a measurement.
{"series": "Ni in place of Ir at the grain boundaries of IrAl (CsCl type)", "what_changes": "the boundary", "about": "These values are gathered from the members' own records, and the series may have further members that aren't given here. A pair of members is compared in the methods that have both. The methods disagree on it if two put it in opposite orders, each by more than any stated margin, and it's otherwise too close to tell if one is within that margin. Signs are counted likewise. A percentage is null where the mean size is within the margin. Agreement between methods doesn't show that they're right.", "quantities": [{"quantity": "segregation energy, in eV: the guest's lowest form at the boundary less its lowest in the bulk, so negative where it's bound", "methods_and_checks": ["r²SCAN relaxations, from a learned potential's search, with the other methods as single points on those structures, scaled to their own lattices. They're at 0 K, with one guest in a small periodic cell. A guest is kept to its named sort of site, in the bulk too, though it may prefer another. In our tests on 6 cases in conducting compounds, twice the area moved the lowest segregation energy by 0.03 eV on average (3% of the mean size, and at most 0.05 eV), and the change in the work of separation by 0.02 eV on average (2% of the mean size, and at most 0.03 eV). Harder searches on other potentials found a form over 0.05 eV lower, in the bulk or at the boundary, in 1 of 20 random cases, and on the faces in 1 of 20. The wider cells were of NiAl, RuAl and TiN, the searches were in those, ZrN and TaN, and neither had a silicide or an antisite. Too few measurements could be compared to pass or fail our segregation energies in conducting compounds. Against the only one, a loosely measured free energy in NiAl, r²SCAN bound the guest too strongly, by 438% of the measured size."], "members": [{"member": "Σ3 (112)[1-10] symmetric tilt boundary", "r²SCAN": -0.32, "PBEsol": -0.3, "RPBE": -0.29}, {"member": "Σ5 (310)[001] symmetric tilt boundary", "r²SCAN": -0.24, "PBEsol": -0.27, "RPBE": -0.26}, {"member": "Σ3 (111)[1-10] symmetric tilt boundary", "r²SCAN": -0.26, "PBEsol": -0.3, "RPBE": -0.25}], "agreement": {"margin": 0.05, "all methods": {"on_each_member's_sign": {"agree": 3, "disagree": 0}, "on_each_pair's_order": {"agree": 0, "disagree": 0, "too_close_to_tell": 3}}, "PBEsol against r²SCAN": {"on_each_member's_sign": {"agree": 3, "disagree": 0}, "on_each_pair's_order": {"agree": 0, "disagree": 0, "too_close_to_tell": 3}, "mean_difference": -0.0167, "mean_absolute_difference_as_percent_of_the_mean_size": 11.0, "mean_absolute_difference_in_changes_between_members_as_percent_of_their_mean_size": 75.0}, "RPBE against r²SCAN": {"on_each_member's_sign": {"agree": 3, "disagree": 0}, "on_each_pair's_order": {"agree": 0, "disagree": 0, "too_close_to_tell": 3}, "mean_difference": 0.00667, "mean_absolute_difference_as_percent_of_the_mean_size": 7.3, "mean_absolute_difference_in_changes_between_members_as_percent_of_their_mean_size": 62.5}}}, {"quantity": "change in the ideal work of separation, in eV for each guest, when the boundary is parted into two free faces, with the guest in its lowest form on or just under either face", "methods_and_checks": ["r²SCAN relaxations, from a learned potential's search, with the other methods as single points on those structures, scaled to their own lattices. They're at 0 K, with one guest in a small periodic cell. A guest is kept to its named sort of site, in the bulk too, though it may prefer another. In our tests on 6 cases in conducting compounds, twice the area moved the lowest segregation energy by 0.03 eV on average (3% of the mean size, and at most 0.05 eV), and the change in the work of separation by 0.02 eV on average (2% of the mean size, and at most 0.03 eV). Harder searches on other potentials found a form over 0.05 eV lower, in the bulk or at the boundary, in 1 of 20 random cases, and on the faces in 1 of 20. The wider cells were of NiAl, RuAl and TiN, the searches were in those, ZrN and TaN, and neither had a silicide or an antisite. Too few measurements could be compared to pass or fail our changes to cohesion in conducting compounds. r²SCAN had the right sign for 0 of 2 guests that mechanical tests find to strengthen NiAl's boundaries, or for 2 of 2 with the guest left where the cut finds it. No other compound was checked."], "members": [{"member": "Σ3 (112)[1-10] symmetric tilt boundary", "r²SCAN": -0.22, "PBEsol": -0.3, "RPBE": -0.21}, {"member": "Σ5 (310)[001] symmetric tilt boundary", "r²SCAN": -0.05, "PBEsol": -0.06, "RPBE": -0.04}, {"member": "Σ3 (111)[1-10] symmetric tilt boundary", "note": "Relaxed again without the guest, the host of the lowest form on the faces ends in another form, 0.33 eV below the clean parted cell in r²SCAN. The guest's energies there count from that host. If it takes that form only once the guest has gone, they're too high by as much. In r²SCAN, on the faces, the cell without the guest is magnetic, which may be an artefact. So its faces are metastable, and the value of a guest that disturbs them is unsure by up to about 0.3 eV.", "r²SCAN": -0.83, "PBEsol": -0.82, "RPBE": -0.72}], "agreement": {"margin": 0.05, "all methods": {"on_each_member's_sign": {"agree": 2, "disagree": 0, "too_close_to_tell": 1}, "on_each_pair's_order": {"agree": 3, "disagree": 0}}, "PBEsol against r²SCAN": {"on_each_member's_sign": {"agree": 2, "disagree": 0, "too_close_to_tell": 1}, "on_each_pair's_order": {"agree": 3, "disagree": 0}, "mean_difference": -0.0267, "mean_absolute_difference_as_percent_of_the_mean_size": 9.1, "mean_absolute_difference_in_changes_between_members_as_percent_of_their_mean_size": 11.5}, "RPBE against r²SCAN": {"on_each_member's_sign": {"agree": 2, "disagree": 0, "too_close_to_tell": 1}, "on_each_pair's_order": {"agree": 3, "disagree": 0}, "mean_difference": 0.0433, "mean_absolute_difference_as_percent_of_the_mean_size": 11.8, "mean_absolute_difference_in_changes_between_members_as_percent_of_their_mean_size": 12.8}}}]}